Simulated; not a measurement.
{"formula": "Tl2Ca3F8", "space_group": "C2/m", "property": "refractive index and optical absorption", "method": {"name": "r²SCAN+rVV10 by independent particles, moved to HSE06's gap, without excitons, local fields, phonons or spin–orbit coupling", "program": "dft", "known_error": "In our tests on 54 crystals with direct gaps over 1.2 eV, it missed the refractive index measured below the gap by 3% on average, while Abbe numbers were about a quarter too high, and absorption near the edge was often only half the measured."}, "notes": ["If p, d or f levels of Tl form a band edge, spin–orbit coupling mixes them, which can shrink the spread between polarisations.", "The onsets share the error of HSE06's gap. In our tests on ten halides of Tl or Pb, HSE06 without spin–orbit coupling missed the measured gap by 0.3 eV on average, either way.", "In our tests on five halides of Tl or Pb, HSE06's gap with the coupling was 0.4 to 1.0 eV narrower than the measured one.", "Coordinates of k are in the reciprocal axes of the conventional cell.", "The remaining notes are on the crystal's structure and ground state.", "Without spin–orbit coupling, the gap in r²SCAN+rVV10 of a halide of Tl or Pb is typically about 10% too narrow.", "With spin–orbit coupling a gap in r²SCAN+rVV10 is usually too narrow, so it needn't be nearer the real one than the gap without."], "caution": "Some of these results are doubtful; see the notes after them.", "values": {"refractive_index_at_long_wavelengths": 1.57, "electronic_permittivity": 2.47, "refractive_index_at_589_nm": 1.59, "refractive_index_at_589_nm_by_polarisation": {"nearly perpendicular to the bc plane": 1.58, "at 5° from c": 1.59, "along b": 1.6}, "birefringence_at_long_wavelengths": 0.019, "birefringence_at_589_nm": 0.021, "abbe_number": 39, "onset_of_direct_absorption_at_1_per_μm_eV": 5.98, "onset_above_band_gap_eV": 0.15, "onset_of_direct_absorption_at_10_per_μm_eV": 6.01, "direct_absorption_at_589_nm_per_μm": 0, "efficiency_of_an_ideal_solar_cell_0.5_μm_thick_by_direct_absorption_percent": 0.0}, "structure": {"cell": {"a": 12.747, "b": 7.035, "c": 6.015, "beta": 110.82}, "sites": [["Tl", "4i", 0.2878, 0, 0.8427], ["Ca", "2a", 0, 0, 0], ["Ca", "4h", 0, 0.2572, 0.5], ["F", "4i", 0.0877, 0, 0.402], ["F", "4i", 0.3982, 0, 0.5466], ["F", "8j", 0.0975, 0.2217, 0.8892]], "relaxed_in": "r²SCAN+rVV10", "starting_structure": "a calculated one from the Alexandria database"}, "ground_state": {"method": "r²SCAN+rVV10", "program": "dft", "energy_above_hull_meV_per_atom": 128, "magnetic_order": "none"}, "notes_on_the_results": {"notes": ["Every transition is moved up by 0.80 eV, which makes the least direct gap 5.98 eV, as in HSE06. The band gap in HSE06 is 5.82 eV, and without phonons nothing is absorbed between the two.", "The transition across r²SCAN+rVV10's least direct gap, at a point near k = (0.44, 0.38, −0.56), is allowed: its Kane energy 2|p|²/m is 1.76 eV, as a mean over polarisations.", "Some polarisation reaches 1 per μm at 5.98 eV, and at 6.14 eV all of them do, a spread of 0.16 eV. The first polarisation lies at 5° from c and the last nearly perpendicular to the bc plane, 90° apart.", "Up to 13 eV, the mean ε₂, smoothed by 0.1 eV, has 6 peaks, of which the lowest in energy and the most prominent are 2.7 at 6.5 eV, 2.3 at 7.3 eV, 2.4 at 8.2 eV and 1.7 at 11.2 eV.", "Spin–orbit coupling, which is left out, narrows the least direct gap by 0.21 eV, and may move the onsets by as much."]}, "run_times": {"this_property": ["HSE06 single point with band energies (13 atoms, 24 k-points, bands at 6 k-points): 16 s on 16 vCPUs (Intel Xeon).", "r²SCAN+rVV10 single point with independent-particle optics (13 atoms, 72 k-points, 36-point k-mesh for the optics, 121 bands, k·p interpolation between the k-points): 57 s on 4 vCPUs (Intel Xeon).", "r²SCAN+rVV10 single point with independent-particle optics (13 atoms, 72 k-points, 1 k-point for the optics, 45 empty bands): 33 s on 4 vCPUs (Intel Xeon).", "Together these used 10 vCPU-minutes."]}}